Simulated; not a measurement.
{"formula": "La2Cd2AsPO2", "space_group": "P4mm", "property": "electric field gradients and quadrupole couplings", "method": {"name": "r²SCAN", "program": "dft", "known_error": "In our tests on 74 crystals, 83 quadrupole couplings of various elements lay typically 10% from the measured ones, and within 25% four times in five, though small ones can be far off."}, "notes": ["The gradients are for atoms at rest. Vzz is the tensor's principal value of largest size. A coupling is the size of eQVzz/h, for the isotope's tabulated quadrupole moment Q (Stone, IAEA, INDC(NDS)-0833, 2021). A site's number counts its element's sites in the structure's order.", "The remaining notes are on the crystal's structure and ground state.", "The gap in r²SCAN is typically 20 to 30% too narrow, by our tests."], "caution": "Some of these results are doubtful; see the notes after them.", "values": {"sites": {"La1": {"Vzz_1e21_V_per_m2": 13.0, "asymmetry": 0.0, "isotope": "139La", "quadrupole_coupling_size_MHz": 64.7, "highest_NQR_line_MHz": 13.9}, "La2": {"Vzz_1e21_V_per_m2": 12.5, "asymmetry": 0.0, "isotope": "139La", "quadrupole_coupling_size_MHz": 62.1, "highest_NQR_line_MHz": 13.3}, "Cd": {"Vzz_1e21_V_per_m2": -2.12, "asymmetry": 0.56}, "As": {"Vzz_1e21_V_per_m2": 6.27, "asymmetry": 0.0, "Vzz_axis": "along c", "isotope": "75As", "quadrupole_coupling_size_MHz": 47.1, "highest_NQR_line_MHz": 23.6}, "P": {"Vzz_1e21_V_per_m2": 1.0, "asymmetry": 0.0}, "O": {"Vzz_1e21_V_per_m2": 0.105, "asymmetry": 0.88, "isotope": "17O", "quadrupole_coupling_size_MHz": 0.065, "highest_NQR_line_MHz": 0.017}}}, "structure": {"cell": {"a": 4.204, "c": 9.221}, "sites": [["La", "1a", 0, 0, 0], ["La", "1b", 0.5, 0.5, 0.253], ["Cd", "2c", 0.5, 0, 0.6338], ["As", "1a", 0, 0, 0.4408], ["P", "1b", 0.5, 0.5, 0.8156], ["O", "2c", 0.5, 0, 0.1267]], "relaxed_in": "r²SCAN", "starting_structure": "a calculated one from the Open Quantum Materials Database"}, "ground_state": {"method": "r²SCAN", "program": "dft", "energy_above_hull_meV_per_atom": 5, "magnetic_order": "none"}, "notes_on_the_results": {"notes": ["By Löwdin's projections, As's p orbital along the axis of Vzz holds 1.43 electrons, and the two across it 1.49 each on average. These counts move charge from anions to cations, so they compare only between sites with like neighbours, and to about 0.03 electron. In our tests an imbalance of under 0.2 electron followed the gradient poorly.", "Where the asymmetry is near 1, Vzz's sign and axis say little."]}, "run_times": {"this_property": ["r²SCAN single point with electric field gradients (8 atoms, 256 k-points): 13 s on 4 vCPUs (AMD EPYC).", "r²SCAN single point (8 atoms, 256 k-points): 19 s on 4 vCPUs (AMD EPYC).", "Together these used 2.1 vCPU-minutes."]}}